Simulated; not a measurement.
{"material": "amorphous Si₆₁Y₃₉ oxynitride with 31% N", "nominal_atomic_percent": {"N": 18.9, "O": 42.08, "Si": 23.8, "Y": 15.22}, "how_its_cells_were_made": "The learned potential PET-MAD-S 1.6 cooled 6 melts of about 100 atoms (starting temperature 3800 to 4300 K) at 83 to 94 K/ps, with its pressure corrected to DFT's, to 45% of their starting temperature, and then to 300 K in a few ps. VASP, in r²SCAN+rVV10 without spin, then relaxed each glass's atoms and volume at 0 K. Springs kept the hot anions from pairing. So fast a quench leaves more disorder than a real glass has, and the composition may really crystallise or unmix.", "cell": "Number 4 of 6. One cell's values scatter about the glass's.", "atoms_in_the_cell": {"N": 19, "O": 42, "Si": 24, "Y": 15}, "structure": {"method": "A learned potential's quench, last relaxed in r²SCAN+rVV10 by our DFT code.", "cubic_cell_side_angstrom": 10.976, "positions_angstrom": {"N": [[2.65, 9.67, 0.39], [2.41, 2.29, 5.64], [10.69, 10.82, 9.92], [2.61, 7.96, 6.4], [7.54, 6.06, 3.32], [1.11, 7.97, 1.98], [4.0, 2.82, 8.59], [7.42, 0.99, 6.24], [7.21, 2.81, 4.02], [0.74, 6.13, 7.77], [5.94, 4.23, 1.98], [10.08, 5.96, 2.42], [8.13, 8.21, 1.6], [2.81, 3.79, 0.08], [0.28, 9.48, 5.57], [2.07, 5.5, 2.91], [2.19, 1.18, 9.89], [6.68, 2.68, 9.82], [1.3, 9.77, 8.29]], "O": [[5.02, 1.85, 5.28], [9.63, 7.41, 6.34], [9.88, 2.16, 5.97], [7.98, 5.48, 0.62], [7.23, 9.05, 6.23], [0.57, 7.99, 10.3], [5.24, 10.46, 6.67], [5.66, 5.06, 9.09], [4.18, 0.83, 0.55], [9.13, 1.09, 8.35], [1.39, 3.63, 8.88], [4.32, 6.41, 4.41], [9.53, 0.62, 3.14], [2.51, 10.54, 5.98], [9.48, 9.07, 8.82], [8.25, 3.41, 7.47], [1.15, 0.31, 3.12], [6.51, 0.1, 3.82], [5.78, 6.84, 1.22], [0.87, 1.36, 7.58], [0.15, 2.59, 3.69], [5.35, 4.6, 6.58], [9.0, 5.98, 8.27], [6.05, 9.65, 1.01], [3.97, 9.29, 3.74], [8.25, 10.86, 10.77], [10.22, 4.6, 10.86], [3.62, 1.62, 3.11], [2.25, 5.31, 5.74], [8.71, 3.52, 1.99], [10.19, 4.88, 5.99], [3.39, 5.89, 8.01], [3.9, 3.98, 4.09], [2.64, 6.79, 0.1], [6.82, 1.5, 1.56], [5.67, 7.1, 7.27], [0.52, 7.17, 4.37], [7.33, 10.37, 8.48], [0.19, 1.83, 1.18], [9.26, 8.31, 3.91], [4.37, 10.73, 9.21], [6.86, 7.93, 10.05]], "Si": [[1.84, 8.21, 0.48], [6.73, 8.17, 0.64], [3.31, 10.87, 10.43], [3.03, 5.4, 4.29], [6.85, 10.48, 6.88], [2.65, 2.88, 9.62], [2.21, 6.45, 6.98], [6.59, 1.41, 4.79], [10.87, 1.33, 2.65], [4.99, 5.7, 7.68], [8.64, 1.92, 7.03], [9.4, 4.87, 1.25], [10.36, 8.16, 5.09], [8.72, 7.21, 2.81], [5.4, 3.42, 9.18], [0.93, 0.47, 8.91], [0.73, 6.56, 2.81], [7.06, 2.93, 2.27], [10.15, 6.06, 7.11], [1.65, 9.33, 6.67], [6.8, 5.67, 1.81], [9.02, 10.73, 9.34], [0.07, 9.23, 9.36], [3.62, 2.4, 4.53]], "Y": [[4.79, 10.76, 2.46], [9.4, 3.7, 4.3], [3.8, 5.35, 1.28], [0.98, 3.57, 6.78], [4.78, 8.51, 5.63], [7.67, 7.88, 8.1], [5.98, 4.83, 4.57], [8.11, 10.5, 2.03], [1.84, 9.25, 3.63], [3.73, 0.96, 7.2], [2.3, 1.96, 1.34], [6.19, 0.55, 10.35], [8.27, 4.22, 9.44], [0.62, 0.83, 5.34], [1.15, 5.51, 9.99]]}}, "density": {"method": "The volume that VASP's r²SCAN+rVV10 gave after the learned potential's quench.", "known_error": "It was 4% from the measured density (root mean square) in 45 oxide glasses and dense films.", "g_per_cm3": 3.7}, "thermal_conductivity": {"method": "Calculated by the harmonic theory of Allen and Feldman, in r²SCAN+rVV10 without spin, by our plane-wave PAW DFT code. That relaxed the cell's atoms again at its volume, to 0.003 eV/Å, and found its force constants by perturbation theory, at 500 eV and Γ. They were interpolated to 4×4×4 wavevectors, with the long-ranged forces of the Born charges. A mode's diffusivity sums its couplings to the others by the heat flux, and we gave that sum's delta function a Gaussian's standard deviation of 1.4 meV, which is four spacings of the lower half of the modes. The modes have Bose–Einstein statistics, and the structure is frozen at every temperature. Anharmonicity, the long free paths of sound waves, any electrons' heat and a film's interfaces are left out.", "known_error": "It usually reads low, and it failed its check on films. For about 55 bulk oxide glasses at room temperature, it gave a median 0.8 of the measured value, and 0.65 to 1.1 for eight in ten. About a quarter of those were measured as diffusivities, which we multiplied by our own heat capacities. For 19 oxide and nitride films the median was 0.8 too, but that range was 0.5 to 1.6, and it predicted the changes between one laboratory's films no better than assuming none. In–Zn and In–Ga–Zn oxides read 0.45 to 0.75, and no oxide of Hf or Zr could be checked. Other temperatures are nearly unchecked, and the cold values can be much lower still, as Si₃N₄'s was at 100 K.", "at_300_k_w_per_m_k": 0.707, "along_x_y_and_z_at_300_k_w_per_m_k": [0.704, 0.739, 0.68], "by_temperature_w_per_m_k": {"100 K": 0.361, "150 K": 0.495, "200 K": 0.588, "250 K": 0.656, "300 K": 0.707, "400 K": 0.777, "500 K": 0.82, "600 K": 0.848}}, "dielectric_response": {"method": "Perturbation theory in r²SCAN+rVV10 by our DFT code, on a shifted 2×2×2 mesh, with the ions' part from the harmonic modes at Γ. One soft mode can dominate that part in a cell.", "known_error": "These weren't themselves checked against measurements. In 356 oxide cells both constants were a median 2% above those of a method in VASP, whose static constant erred by about 25% against measured oxides. That one was 1.6 to 1.8 times too high for five of nine films with much La or Zr, and only 0.4 to 0.6 of the four highest measured constants, those of Nb₂O₅, SrTa₂O₆, LaLuO₃ and a bismuth borate.", "electronic_dielectric_constant": 3.42, "static_dielectric_constant": 10.0, "mean_born_charges_e": {"N": -2.36, "O": -2.04, "Si": 3.15, "Y": 3.67}}, "run_times": ["r²SCAN+rVV10 relaxation, perturbation theory with a field and Allen–Feldman sums in our DFT code (100 atoms): 554 s on 16 vCPUs (AMD EPYC)."]}